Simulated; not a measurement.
{"formula": "Ca5Ge3H", "space_group": "I4/mcm", "property": "a calculation that gave no result", "of": {"calculation": "magnetocrystalline anisotropy", "settings": {"functional": "r2SCAN", "self-consistent": false}}, "method": {"name": "magnetocrystalline anisotropy, for the crystal as relaxed in r²SCAN", "program": "dft"}, "caution": "The crystal's structure or ground state is in some doubt; see the notes after the results.", "structure": {"cell": {"a": 7.691, "c": 14.551}, "sites": [["Ca", "4c", 0, 0, 0], ["Ca", "16l", 0.1667, 0.6667, 0.1498], ["Ge", "4a", 0, 0, 0.25], ["Ge", "8h", 0.3839, 0.8839, 0], ["H", "4b", 0, 0.5, 0.25]], "relaxed_in": "r²SCAN", "starting_structure": "a calculated one from the Materials Project"}, "ground_state": {"method": "r²SCAN", "program": "dft", "energy_above_hull_meV_per_atom": 0, "magnetic_order": "ferromagnetic"}, "notes_on_the_results": {"notes": ["The anisotropy is not settled, since the spins' response to spin–orbit coupling could not be solved.", "The remaining notes are on the crystal's structure and ground state.", "DFT often gives a metal weak moments that the real one lacks, so this one's may not be real."]}, "run_times": {"this_calculation": ["r²SCAN single point with force-theorem magnetic anisotropy, stopped by an error (18 atoms, 5×5×5 k-mesh, spin-polarised): 59 s on 16 vCPUs (AMD EPYC)."]}}